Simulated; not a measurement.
{"formula": "NaSbO2", "space_group": "C2/c", "property": "lattice thermal conductivity", "of": {"temperature_K": 300}, "method": {"name": "the phonons' Boltzmann equation with three-phonon, four-phonon and isotope scattering, and wave-like tunnelling between branches, on forces from r²SCAN", "program": "The DFT code, phono3py 4.13 and FourPhonon 1.3, with our own scripts for the force constants", "known_error": "In our tests near 300 K, some in PBEsol, crystals that were too anharmonic for this method or had imaginary modes came out at 0.3 to 4 times the measured value."}, "notes": ["The crystal is taken as perfectly ordered, and any mixing of its elements on one kind of site, as in a solid solution, would usually lower the conductivity, and greatly if their masses differ widely.", "Wavevectors q are in the reciprocal axes of the conventional cell.", "The values leave out spin–orbit coupling.", "The remaining notes are on the crystal's structure and ground state.", "The gap in r²SCAN is typically 20 to 30% too narrow, by our tests."], "caution": "Some of these results are doubtful; see the notes after them.", "values": {"conductivity_W_per_m_K": null}, "structure": {"cell": {"a": 7.509, "b": 7.605, "c": 5.545, "beta": 128.62}, "sites": [["Na", "4e", 0, 0.1189, 0.25], ["Sb", "4e", 0, 0.6105, 0.25], ["O", "8f", 0.2003, 0.4445, 0.2457]], "relaxed_in": "r²SCAN", "starting_structure": "a calculated one from the Open Quantum Materials Database"}, "ground_state": {"method": "r²SCAN", "program": "dft", "energy_above_hull_meV_per_atom": 13, "magnetic_order": "none"}, "notes_on_the_results": {"notes": ["The conductivity isn't settled, since at 300 K the calculated widths of its phonons are on average 34.0% of their frequencies, counting none as over 100%, and we trust this perturbation theory only up to 8%. Without four-phonon scattering, whose calculated rates are unsure once they are so high, the mean width would be 17.7%. The fitted force constants give no imaginary phonon.", "The solution itself came to 0.74 W/(m K), as a mean over directions. That and the figures below may be far off, and count as no values. In our tests, crystals that were too anharmonic mostly came out at 0.4 to 0.9 times their measured conductivities, but CuI at 4 times. The force constants were fitted to the forces in 178 randomly displaced supercells, with Born charges found by perturbation theory with r²SCAN.", "By direction, the solution came to 0.83 W/(m K) along a, 0.39 along b and 1.13 along c, and its principal values are 0.39, 0.69 and 1.13. The lowest lies along b.", "The heat capacity is 2.25 MJ/(m³ K). In displacements as large as classical thermal motion's, the cubic forces are 18% of the harmonic ones. The strongest bonds set that figure, which says little of a loosely held atom. Over all the modes, most of which carry little heat, the phonons' widths are on average 34.0% of their frequencies, and would be 17.7% without four-phonon scattering. Four-phonon collisions make 38% of the scattering of those that carry the heat.", "Half of the heat is carried by phonons below 257 cm⁻¹, and nine tenths below 580, in a spectrum that reaches 660. Half is carried by free paths of over 0.62 nm, in modes that hold 4.5% of the heat capacity. Half is carried by phonons that are faster than 2.1 km/s, and half by those that live longer than 0.27 ps. These medians follow whichever modes still carry the heat, so more scattering can raise them. Those figures are of the mean over directions. In the worst one, half of the heat is carried by modes that hold 1.7% of the heat capacity, and the carriers' velocities have a median component that way of 1.3 km/s, and their lifetimes a median of 0.31 ps. In the best, those are 3.5%, 1.9 km/s and 0.22 ps.", "By frequency, in steps of 100 cm⁻¹ from zero, the shares of the heat are 35, 10, 11, 17, 8, 11 and 8%. By branch, counted from the lowest at each wavevector, the first 6 carry 11, 11, 9, 1, 1 and 1%, and the other 18 together 65%.", "These are the 8 modes with the largest shares of the heat on this mesh of 1,078 wavevectors, each with its number of equivalent wavevectors, its frequency, speed and lifetime, and their joint share: branch 21 at q = (0, 0, 1/11), ×2, 540 cm⁻¹, 29 km/s, 0.22 ps, 2.2%; branch 2 at q = (0, 0, 1/11), ×2, 23 cm⁻¹, 3.2 km/s, 5.6 ps, 2.0%; branch 20 at q = (0, 1/7, 1/11), ×4, 453 cm⁻¹, 15 km/s, 0.20 ps, 1.3%; branch 3 at q = (1/7, 1/7, −1/11), ×4, 37 cm⁻¹, 4.4 km/s, 1.1 ps, 1.2%; branch 1 at q = (1/7, 0, 0), ×2, 17 cm⁻¹, 2.0 km/s, 7.0 ps, 1.0%; branch 3 at q = (1/7, 0, 0), ×2, 38 cm⁻¹, 4.5 km/s, 1.4 ps, 1.0%; branch 2 at q = (0, 1/7, 1/11), ×4, 27 cm⁻¹, 3.0 km/s, 1.9 ps, 1.0%; branch 17 at q = (1/7, 1/7, −1/11), ×4, 364 cm⁻¹, 16 km/s, 0.10 ps, 0.9%. The modes nearest Γ also stand for the longer waves that the mesh misses, so their shares, and those of the lowest frequencies, depend on the mesh. The four-phonon rates are sampled at random, so the lifetime and share of a mode that is scattered mostly that way can be far off.", "It would be 37% higher without four-phonon scattering, the same with one isotope of each element, and the same by relaxation times, which treat every collision as resisting the flow. Tunnelling between modes gives 54% of it, or 0.40 W/(m K), which is left out of the shares of the heat above. Our own correction for the longest sound waves, which phono3py's mesh samples poorly, gives 3% of the conductivity. In grains of 100 nm, whose walls scatter every phonon, it is 0.73 W/(m K), or 99% as much. That includes 0.40 W/(m K) of tunnelling, which was calculated again with the walls' scattering added to the modes' widths. Of the heat in those grains, tunnelling aside, half is carried below 261 cm⁻¹ and nine tenths below 581, and the lowest three branches carry 31%. With tunnelling, the conductivity within such a grain is 0.82 W/(m K) along a, 0.38 along b and 1.12 along c. Tunnelling isn't calculated again for the mean values without four-phonon scattering and with one isotope of each element, but is held at 0.40 W/(m K).", "By the fitted force constants, the lowest optical mode at Γ is 60 cm⁻¹, with 63% of its kinetic energy on O and 37% on Na; and the lowest mode of the waves that double the cell, at q = (1/2, 1/2, 1/2), is 24 cm⁻¹, with 62% of its kinetic energy on Sb, 25% on O and 13% on Na. Under 40 cm⁻¹ the fit can be off by tens of cm⁻¹, and can hide a weak instability. A mode can be low because its atoms are heavy, so these shares needn't show which atom is held most loosely.", "At 300 K its phonons are strongly damped. Heat then also shifts their frequencies, which is left out, and can change the value by a third or more.", "A separate calculation of its harmonic spectrum, by frozen waves, found no imaginary mode at its own wavevectors.", "The remaining notes are on the crystal's structure and ground state.", "Learned potentials relaxed some other structures of this formula and put them higher, and DFT didn't calculate them, so one may still be lower."]}, "run_times": {"this_property": ["Drawing of randomly displaced supercells: 2 s on 4 vCPUs (Intel Xeon).", "r²SCAN single point, 52 runs: from 4 s to 30 s (both of those: 40 atoms, 12 k-points) on 16 vCPUs, summing to 9.8 min.", "r²SCAN single point, 130 runs: from 7 s (24 atoms, 12 k-points) to 32 s (40 atoms, 9 k-points) on 4 vCPUs, summing to 34 min.", "r²SCAN DFPT permittivity and Born charges with their ground state (8 atoms, 5×5×5 k-mesh, further k-points of its own for the field's response): 82 s on 16 vCPUs (Intel Xeon).", "phono3py and FourPhonon, phonon Boltzmann transport with three-phonon scattering and randomly sampled four-phonon processes, after a fit of force constants to given forces (8 atoms, 1,078 three-phonon q-points): 5.5 min on 16 vCPUs (AMD EPYC).", "Together these used 6.7 vCPU-hours."]}}